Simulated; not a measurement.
{"formula": "La2ZnRhO6", "space_group": "R-3", "property": "plasma frequency and Fermi velocity", "method": {"name": "r²SCAN", "program": "The DFT code and BoltzTraP2 26.3.1", "known_error": "In our tests on 28 metals, its plasma frequencies missed the measured ones by 13% in the median and were mostly too high, most of all in the magnets Fe and FeSn, at 1.7 and 2.6 times the measured."}, "notes": ["BoltzTraP2 interpolated the bands from 2178 irreducible k-points. The sums over the Fermi surface are at 300 K, without spin–orbit coupling, averaged over magnetic domains. The plasma frequency is Drude's, unscreened. All electrons are taken to have one mean free path λ, which isn't calculated. Correlations that make electrons heavier are left out.", "These are the figures of the magnetic order that is given, and can change much with that order.", "The remaining notes are on the crystal's structure and ground state.", "Without a U, r²SCAN can turn an insulating oxide or halide with moments into a metal.", "r²SCAN can give a metal moments that are too large, or that the real one lacks, and can choose the wrong order."], "caution": "Some of these results are doubtful; see the notes after them.", "values": {"plasma_frequency_eV": 0.3, "rms_fermi_velocity_1e5_m_per_s": 0.75, "resistivity_times_mean_free_path_1e-16_ohm_m2": 446, "lowest_plasma_frequency_eV": 0.29, "highest_plasma_frequency_eV": 0.31, "resistivity_times_mean_free_path_along_best_axis_1e-16_ohm_m2": 433, "resistivity_times_mean_free_path_along_worst_axis_1e-16_ohm_m2": 452, "spin_polarisation_of_current_percent": -100}, "structure": {"cell": {"a": 5.674, "c": 13.287}, "sites": [["La", "6c", 0, 0, 0.2509], ["Zn", "3a", 0, 0, 0], ["Rh", "3b", 0, 0, 0.5], ["O", "18f", 0.007, 0.4244, 0.2494]], "relaxed_in": "r²SCAN", "starting_structure": "a calculated one from the Alexandria database"}, "ground_state": {"method": "r²SCAN", "program": "dft", "energy_above_hull_meV_per_atom": 12, "magnetic_order": "ferromagnetic", "kind_of_order_is_decided_in_this_method": false}, "notes_on_the_results": {"notes": ["The plasma frequency is 0.29 eV in the ab plane and 0.31 along c, with a root mean square of 0.30.", "The resistivity times λ is 452 × 10⁻¹⁶ Ω m² in the ab plane and 433 along c, with a harmonic mean of 446.", "The mean plasma frequency is 0.00 eV for the majority spin and 0.30 eV for the minority spin, which add in squares. In these sums the two spins have 0.00 and 0.07 states per eV and atom. With one relaxation time, the current's spin polarisation is 100%, in favour of the minority spin.", "In this method it has few carriers, whose number rests on a slight overlap of the bands, so these figures are only rough.", "The remaining notes are on the crystal's structure and ground state.", "The crystal lies 12 meV per atom above another structure of this formula, a measured one (COD 1521887) in space group P2_1/c.", "The magnetic order is undecided, since the lowest states are too close to rank with confidence.", "A distortion to a lower symmetry strains the crystal by up to 0.9% and shifts atoms by up to 0.05 Å, which is averaged out in the structure that is given.", "The ground state leaves out spin–orbit coupling, which is strong on Rh, and can change or remove the moments, and with them the order and any gap."]}, "run_times": {"this_property": ["r²SCAN single point with band energies, 7 runs (10 atoms, 9×9×9 k-mesh, spin-polarised): from 44 s (bands at 726 k-points) to 92 s (bands at 868 k-points) on 16 vCPUs (Intel Xeon), summing to 7.1 min.", "BoltzTraP2, band interpolation and Boltzmann transport, 3 runs (10 atoms, 5 bands): from 5 s (290 irreducible k-points) to 25 s (2,178 irreducible k-points) on 4 vCPUs (AMD EPYC), summing to 38 s.", "Together these used 1.9 vCPU-hours."]}}